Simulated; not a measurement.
{"formula": "Tb7MnI12", "space_group": "R-3", "property": "magnetic ground state among collinear orders", "method": {"name": "r²SCAN+rVV10", "program": "our DFT code", "known_error": "On insulators without a U in our tests, it told rightly whether a magnet has a net moment or is an antiferromagnet in 124 of 135, missed measured ordered moments by 0.4 μB on average, and gave an order to 9 of 22 that really have none. Its competing phases and elements may have used one too. Put on one zero, their energies agreed within 0.13 meV per atom in nine of ten, but about one magnetic run in fifty ended in another state."}, "notes": ["The moments are spins alone, and a site's is that within a sphere whose radius is about 0.4 of its atom's shortest bond.", "A label such as Tb2 counts that element's sites, in the structure's order.", "Tb is calculated as trivalent, with its 4f electrons held in the core, so their moment and levels are left out. Its PAW file is pslibrary's, regenerated with an added f projector that was set by agreement with VASP.", "The ground state leaves out spin–orbit coupling, which may narrow or close its gap.", "Without a U, the gap in r²SCAN+rVV10 of a compound with moments on an open d shell can be several times too narrow."], "caution": "Some of these results are doubtful; see the notes after them.", "values": {"magnetic_order_without_4f_moments": "antiferromagnetic", "kind_of_order_is_decided_in_this_method": true, "net_moment_without_4f_moments_μB_per_formula_unit": 0.0, "site_moments_without_4f_moments_μB": {"Tb2": [0.05, -0.05], "Mn": [3.04, -3.04]}, "list_of_orders": [{"order": "the ground state's order (spins opposed in all of the Mn–Mn pairs at 9.59 Å)", "energy_meV_per_magnetic_atom": -6.1}, {"order": "spins opposed in 2/3 of the Mn–Mn pairs at 9.59 Å", "energy_meV_per_magnetic_atom": -4.1}, {"order": "spins opposed in 1/3 of the Mn–Mn pairs at 9.59 Å", "energy_meV_per_magnetic_atom": -2.1}, {"order": "parallel spins", "energy_meV_per_magnetic_atom": 0}]}, "structure": {"cell": {"a": 15.415, "c": 10.676}, "sites": [["Tb", "3a", 0, 0, 0], ["Tb", "18f", 0.0445, 0.1609, 0.3579], ["Mn", "3b", 0, 0, 0.5], ["I", "18f", 0.016, 0.5874, 0.1601], ["I", "18f", 0.0508, 0.1823, 0.8401]], "relaxed_in": "r²SCAN+rVV10", "starting_structure": "a calculated one from the Materials Project"}, "ground_state": {"method": "r²SCAN+rVV10", "program": "our DFT code", "energy_above_hull_meV_per_atom": 3}, "notes_on_the_results": {"notes": ["By their coarse meshes of k-points, the list's energies can be several meV off.", "Spins are opposed in all of the Mn–Mn pairs at 9.59 Å and in all at 10.68 Å. The spins form alternating (001) layers, 3.6 Å apart. With its spins parallel, the net moment is 2.00 μB per formula unit, which counts the spin outside the spheres too.", "This is the lowest state found from four collinear starts. The list's distances and energies, per Mn, are from rougher runs with fewer k-points, on the structure relaxed from parallel spins. With the two compared states relaxed and with the full k-points, this state lies 5.9 meV per Mn below parallel spins.", "Its bands and formation energy have no values with spin–orbit coupling, since VASP, which has to add it for this crystal, doesn't find our DFT code's moments in r²SCAN."]}}